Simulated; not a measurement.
{"title": "Infrared bands before and after a step. Next cycle's ligand exchange, on α-cristobalite SiO₂(101) with 4.9 single silanols per nm²: first HfCl₄ binds at O–H and loses Cl as HCl; then H₂O replaces the grafted group's Cl with OH, releasing HCl (three times); and in this step SiH₃(NiPr₂) binds at the grafted group's O–H and loses NiPr₂ as HNiPr₂", "sort": "next cycle's ligand exchange", "process": "Steps of this sort occur in a precursor's half-cycle of atomic layer deposition. These molecules and this surface are one of many combinations that were calculated for comparison, and need not be a working process.", "equation": "Hf–O–H* + SiH₃(NiPr₂) → Hf–O–SiH₃* + HNiPr₂", "notation": "A star marks what is bound to the surface. The atoms before a grafted atom count the surface's hydrogens that its ligands have taken, and it may be bonded to more. NiPr₂ is diisopropylamido.", "surface": "α-cristobalite SiO₂(101) with 4.9 single silanols per nm², carrying the product of O–H* + HfCl₄ → O–HfCl₃* + HCl, and then of O–HfCl₃* + H₂O → O–HfCl₂(OH)* + HCl, and then of O–HfCl₂(OH)* + H₂O → O–HfCl(OH)₂* + HCl, and then of O–HfCl(OH)₂* + H₂O → O–Hf(OH)₃* + HCl. Its Hf atom is bonded to one O and one OH of the face's own", "molecules": ["HfCl₄, hafnium tetrachloride", "H₂O, water", "SiH₃(NiPr₂), (diisopropylamino)silane (DIPAS)", "HNiPr₂, diisopropylamine"], "series": [{"series": "on α-cristobalite SiO₂(101) with 4.9 single silanols per nm², at a grafted M–OH: SiH₃(NiPr₂) binds at O–H and loses NiPr₂ as HNiPr₂", "what_changes": "the hydroxide or amide that is grafted beneath", "here": "Hf(OH)₃"}], "method": {"structures": "The slab was cut from the bulk crystal, with two sheets of tetrahedra. Its lowest layers are held at the bulk's places, and their cut bonds are capped with H. Its top was annealed with the learned potential PET-MAD-S 1.6, and r²SCAN+rVV10 then chose among several forms. The cell has r²SCAN+rVV10's own lattice constants. A learned potential (or in a few steps a rule) proposed the step's product, and r²SCAN+rVV10 in our DFT code relaxed it and the surface before the step. Lower forms may exist. The periodic cell is 12.86 by 12.86 Å at 99°, with about 10 Å of vacuum along z. For this record each method relaxed all but the 40 held atoms again, in that same cell, by our quasi-Newton optimiser on VASP's forces, to 0.015 eV/Å unless a doubt says otherwise.", "dft": "Plane-wave PAW DFT in VASP 6.6.1, with a cutoff of 520 eV, the Γ point alone, Gaussian smearing of 0.01 eV, a dipole correction, and no spin unless a note says so. A value is r²SCAN+rVV10's unless it names another method.", "vibrations": "Each method's force constants are from central differences of its forces, at ±0.03 Å, or ±0.015 Å for an H on C, N, O, F or another H. Only the atoms whose positions are listed move: the added and the reacting groups, some other groups whose bond to H the step stretches, shortens or turns, and some of the atoms that hold them. The others are held in place, and atoms that a translation of the slab relates share their constants.", "bands": "A band gathers nearby modes with one assignment, and gives their summed intensity and their mean wavenumber, weighted by the intensities of r²SCAN+rVV10's modes. Another method's modes, and those with every moving H replaced by D, are matched by overlap, and left out where that is poor. Modes under 300 cm⁻¹ aren't given, nor the slab's own, nor most that are dark because like groups move out of phase. A band's coupling is the kinetic energy that the held neighbours would have as free masses, as a share of its own. It's stated from 4%, where the band is less sure, and the band is left out from 8%, or from 30% for a ligand's own motion. Some that are given still lie among the slab's own phonons, and would mix with them.", "assignments": "Our code makes the assignments, by each bond's share of the potential energy and the bends' kinetic energies. Shares are rough for bends, and for bonds in a ring or a bridge, so a name with a share under half is unsure too. “On” lists a group's bonded neighbours, and a dash says nothing of a bond's order. Symmetric and antisymmetric compare a bridge's bonds to like atoms, and otherwise the like bonds of the atom that is named first. A skeletal bend changes the directions of the named atom's bonds to heavy atoms. Its share is scaled down above 1100 cm⁻¹, where such motion is mostly recoil. A group is called hydrogen-bonded if its H points towards a C, N, O or F within 2.2 Å, and weakly so within 2.6 Å. Those limits are 2.3 and 2.9 Å for a heavier chalcogen or halogen, and 1.8 and 2.05 Å for a hydride. A force constant is the Cartesian one between the bond's two atoms, along the bond, and not a valence one.", "intensities": "An intensity is the usual double-harmonic one, per mole of cells, for only the named directions of the field. The normal one is from the slope of the whole cell's dipole, so it includes the slab's screening, and is that for a field in the vacuum. That slope is found from the forces in fields of ±0.1 V/Å in PBEsol, and otherwise from the displacements. The in-plane one sums both directions, from PBEsol's Born charges by perturbation theory, with no dipole correction. These are rough on so few k-points, and what their sum misses zero by is taken off the slab's own heavy atoms. ", "anharmonicity": "“With anharmonicity” is an estimate for stretches of H, which takes each bond as a Morse oscillator whose exponent is from DFT's forces at ±0.06 Å, with one exponent for all of a carbon's H. It's rough for hydrogen-bonded groups."}, "known_errors": ["Against 27 measured bands of groups on oxides and nitrides, mostly as powders or films, r²SCAN+rVV10's wavenumbers (with anharmonicity for stretches of H, and otherwise harmonic) are a median 1.5% off, or 27 cm⁻¹, with 11 too high. 25 are within 6%, and the worst is 9% off. Of 24 differences of 20 cm⁻¹ or more between like bands, 19 have the right sign, and their median error is 60%. 2 more measured bands couldn't be matched with a calculated one. 1 hadn't finished, and couldn't turn the verdict. That missed our marks, which were a median of 2.5%, nine in ten within 6%, four signs in five, and differences to 50%.", "Intensities weren't checked on surfaces. In 21 measured bands of 8 small gases, r²SCAN+rVV10's are a median 18% off, and lie between 0.7 and 1.6 times the measured ones, which are themselves unsure by 10 to 20%.", "On 10 structures, letting one more shell of atoms move moved the bands above 1200 cm⁻¹ by a median of under 0.1% (at most 0.9%), and moved or split the lower ones by a median 0.7% (at most 7.4%). The former's intensities of over 10 km/mol changed by a median of under 1% (at most 87%).", "On 10 structures, a cutoff of 800 eV with finer grids (or on a metal a finer k-mesh and semicore shells) moved the bands above 1200 cm⁻¹ by a median 0.4% (at most 0.9%), and moved or split the lower ones by a median 0.2% (at most 2.1%). The former's intensities of over 10 km/mol changed by a median 3% (at most 25%).", "Wavenumbers are unscaled, and are for this one structure at rest, with its periodic images moving in phase. Overtones, Fermi resonances, line widths, temperature, other conformers and sites, and coupling to groups that are held are all left out."], "before_the_step": {"moving_atoms": "HfSi₃H₅O₆", "modes_given": "16 of 45", "bands": [{"assignment": "O–H stretch of OH on Hf", "at": "O117", "modes": 1, "harmonic_per_cm": {"r²SCAN+rVV10": 3928, "rev-vdW-DF2": 3804, "PBEsol": 3828}, "with_anharmonicity_per_cm": 3743, "harmonic_with_D_per_cm": 2864, "bond_Å": {"r²SCAN+rVV10": 0.954, "rev-vdW-DF2": 0.964, "PBEsol": 0.964}, "force_constant_eV_per_Å2": 53.3}, {"assignment": "O–H stretch of OH on Hf", "at": "O114", "modes": 1, "harmonic_per_cm": {"r²SCAN+rVV10": 3852, "rev-vdW-DF2": 3728, "PBEsol": 3752}, "with_anharmonicity_per_cm": 3667, "harmonic_with_D_per_cm": 2806, "normal_intensity_km_per_mol": {"r²SCAN+rVV10": 0.5, "rev-vdW-DF2": 0.9, "PBEsol": 1.2}, "bond_Å": {"r²SCAN+rVV10": 0.959, "rev-vdW-DF2": 0.969, "PBEsol": 0.969}, "force_constant_eV_per_Å2": 51.2}, {"assignment": "O–H stretch of OH on Hf", "at": "O111", "modes": 1, "harmonic_per_cm": {"r²SCAN+rVV10": 3807, "rev-vdW-DF2": 3683, "PBEsol": 3709}, "with_anharmonicity_per_cm": 3623, "harmonic_with_D_per_cm": 2771, "bond_Å": {"r²SCAN+rVV10": 0.962, "rev-vdW-DF2": 0.973, "PBEsol": 0.973}, "force_constant_eV_per_Å2": 49.6}, {"assignment": "O–H stretch of OH on Hf and Si", "at": "O104", "modes": 1, "harmonic_per_cm": {"r²SCAN+rVV10": 3693, "rev-vdW-DF2": 3574, "PBEsol": 3541}, "with_anharmonicity_per_cm": 3501, "harmonic_with_D_per_cm": 2688, "bond_Å": {"r²SCAN+rVV10": 0.969, "rev-vdW-DF2": 0.979, "PBEsol": 0.982}, "force_constant_eV_per_Å2": 46.2}, {"assignment": "O–H stretch of hydrogen-bonded OH on Si", "at": "O97", "modes": 1, "harmonic_per_cm": {"r²SCAN+rVV10": 3357, "rev-vdW-DF2": 3229, "PBEsol": 3110}, "with_anharmonicity_per_cm": 3090, "harmonic_with_D_per_cm": 2453, "bond_Å": {"r²SCAN+rVV10": 0.982, "rev-vdW-DF2": 0.994, "PBEsol": 1.002}, "force_constant_eV_per_Å2": 39.9, "hydrogen_bond": "1.77 Å from H to O"}, {"assignment": "Si–O stretch of O on Hf and Si", "at": "O98", "share_percent": 51, "mixed_with": "Hf–O stretch of O on Hf and Si (18%)", "modes": 1, "harmonic_per_cm": {"r²SCAN+rVV10": 1051, "rev-vdW-DF2": 1019, "PBEsol": 1036}, "harmonic_with_D_per_cm": 1045, "normal_intensity_km_per_mol": {"r²SCAN+rVV10": 370, "rev-vdW-DF2": 350, "PBEsol": 170}, "in_plane_intensity_km_per_mol": {"PBEsol": 34}, "bond_Å": {"r²SCAN+rVV10": 1.608, "rev-vdW-DF2": 1.621, "PBEsol": 1.619}, "force_constant_eV_per_Å2": 26.6}, {"assignment": "bend of OH on Hf and Si", "at": "O104", "share_percent": 36, "mixed_with": "Si–O stretch of OH on Si (21%); bend of OH on Si (18%)", "modes": 2, "harmonic_per_cm": {"r²SCAN+rVV10": 1005, "rev-vdW-DF2": 981, "PBEsol": 973}, "range_per_cm": [996, 1015], "by_field_per_cm": {"normal": 996, "in_plane": 1005}, "normal_intensity_km_per_mol": {"r²SCAN+rVV10": 16, "rev-vdW-DF2": 15, "PBEsol": 210}, "in_plane_intensity_km_per_mol": {"PBEsol": 430}}, {"assignment": "Si–O stretch of OH on Si", "at": "O97", "share_percent": 48, "mixed_with": "bend of OH on Si (24%); motion of the slab's own bonds (15%)", "modes": 1, "harmonic_per_cm": {"r²SCAN+rVV10": 934, "rev-vdW-DF2": 911, "PBEsol": 940}, "bond_Å": {"r²SCAN+rVV10": 1.614, "rev-vdW-DF2": 1.628, "PBEsol": 1.621}, "force_constant_eV_per_Å2": 28.0}, {"assignment": "Si–O stretch of OH on Hf and Si", "at": "O104", "share_percent": 48, "mixed_with": "torsion of OH on Si (17%)", "modes": 2, "harmonic_per_cm": {"r²SCAN+rVV10": 843, "rev-vdW-DF2": 821, "PBEsol": 846}, "range_per_cm": [839, 857], "by_field_per_cm": {"normal": 856, "in_plane": 842}, "normal_intensity_km_per_mol": {"r²SCAN+rVV10": 44, "rev-vdW-DF2": 41, "PBEsol": 43}, "in_plane_intensity_km_per_mol": {"PBEsol": 270}, "bond_Å": {"r²SCAN+rVV10": 1.668, "rev-vdW-DF2": 1.682, "PBEsol": 1.679}, "force_constant_eV_per_Å2": 19.9}, {"assignment": "Hf–O stretch of OH on Hf", "at": "O117", "coupling_percent": 6, "modes": 1, "harmonic_per_cm": {"r²SCAN+rVV10": 702, "rev-vdW-DF2": 685, "PBEsol": 700}, "harmonic_with_D_per_cm": 678, "normal_intensity_km_per_mol": {"r²SCAN+rVV10": 100, "rev-vdW-DF2": 96, "PBEsol": 71}, "in_plane_intensity_km_per_mol": {"PBEsol": 180}, "bond_Å": {"r²SCAN+rVV10": 1.917, "rev-vdW-DF2": 1.925, "PBEsol": 1.915}, "force_constant_eV_per_Å2": 25.1}, {"assignment": "bend of OH on Hf", "at": "O111 O114", "share_percent": 58, "coupling_percent": 11, "modes": 2, "harmonic_per_cm": {"r²SCAN+rVV10": 645, "rev-vdW-DF2": 636, "PBEsol": 647}, "range_per_cm": [625, 653], "harmonic_with_D_per_cm": 480}, {"assignment": "antisymmetric Hf–O stretch of OH on Hf", "at": "O111", "coupling_percent": 8, "modes": 1, "harmonic_per_cm": {"r²SCAN+rVV10": 552, "rev-vdW-DF2": 534, "PBEsol": 530}, "harmonic_with_D_per_cm": 535, "normal_intensity_km_per_mol": {"r²SCAN+rVV10": 0.8, "rev-vdW-DF2": 0.4, "PBEsol": 1.3}, "bond_Å": {"r²SCAN+rVV10": 2.026, "rev-vdW-DF2": 2.038, "PBEsol": 2.04}, "force_constant_eV_per_Å2": 14.5}, {"assignment": "torsion of OH on Hf", "at": "O111", "share_percent": 76, "coupling_percent": 14, "modes": 1, "harmonic_per_cm": {"r²SCAN+rVV10": 429, "rev-vdW-DF2": 419, "PBEsol": 419}, "harmonic_with_D_per_cm": 328}], "strongest_left_out_for_their_coupling": ["Hf–O stretch of OH on Hf", "skeletal bend at Hf on five O", "bend of OH on Hf and Si", "Hf–O stretch of O on Hf and Si", "Hf–O stretch of OH on Hf and Si"], "agreement": "rev-vdW-DF2's wavenumbers lie a mean 2.8% below r²SCAN+rVV10's, and it agrees on the order of 16 of 16 pairs of bands 20 to 200 cm⁻¹ apart. PBEsol's wavenumbers lie a mean 2.2% below r²SCAN+rVV10's, and it agrees on the order of 16 of 16 pairs of bands 20 to 200 cm⁻¹ apart."}, "after_the_step": {"moving_atoms": "HfSi₄H₇O₆", "modes_given": "24 of 54", "bands": [{"assignment": "O–H stretch of OH on Hf", "at": "O114", "modes": 1, "harmonic_per_cm": {"r²SCAN+rVV10": 3854, "rev-vdW-DF2": 3728, "PBEsol": 3753}, "with_anharmonicity_per_cm": 3668, "harmonic_with_D_per_cm": 2807, "normal_intensity_km_per_mol": {"r²SCAN+rVV10": 0.7, "rev-vdW-DF2": 1.0, "PBEsol": 1.2}, "bond_Å": {"r²SCAN+rVV10": 0.959, "rev-vdW-DF2": 0.969, "PBEsol": 0.969}, "force_constant_eV_per_Å2": 51.2}, {"assignment": "O–H stretch of OH on Hf", "at": "O111", "modes": 1, "harmonic_per_cm": {"r²SCAN+rVV10": 3813, "rev-vdW-DF2": 3689, "PBEsol": 3711}, "with_anharmonicity_per_cm": 3629, "harmonic_with_D_per_cm": 2775, "bond_Å": {"r²SCAN+rVV10": 0.962, "rev-vdW-DF2": 0.972, "PBEsol": 0.972}, "force_constant_eV_per_Å2": 49.8}, {"assignment": "O–H stretch of OH on Hf and Si", "at": "O104", "modes": 1, "harmonic_per_cm": {"r²SCAN+rVV10": 3694, "rev-vdW-DF2": 3575, "PBEsol": 3536}, "with_anharmonicity_per_cm": 3503, "harmonic_with_D_per_cm": 2689, "bond_Å": {"r²SCAN+rVV10": 0.969, "rev-vdW-DF2": 0.979, "PBEsol": 0.983}, "force_constant_eV_per_Å2": 46.3}, {"assignment": "O–H stretch of hydrogen-bonded OH on Si", "at": "O97", "modes": 1, "harmonic_per_cm": {"r²SCAN+rVV10": 3403, "rev-vdW-DF2": 3268, "PBEsol": 3141}, "with_anharmonicity_per_cm": 3144, "harmonic_with_D_per_cm": 2486, "bond_Å": {"r²SCAN+rVV10": 0.98, "rev-vdW-DF2": 0.992, "PBEsol": 1.001}, "force_constant_eV_per_Å2": 40.8, "hydrogen_bond": "1.80 Å from H to O"}, {"assignment": "Si–H stretch of SiH₃ on O", "at": "Si119", "modes": 2, "harmonic_per_cm": {"r²SCAN+rVV10": 2221, "rev-vdW-DF2": 2157, "PBEsol": 2154}, "range_per_cm": [2218, 2224], "with_anharmonicity_per_cm": 2146, "harmonic_with_D_per_cm": 1594, "normal_intensity_km_per_mol": {"r²SCAN+rVV10": 91, "rev-vdW-DF2": 54, "PBEsol": 37}, "in_plane_intensity_km_per_mol": {"PBEsol": 160}, "bond_Å": {"r²SCAN+rVV10": 1.482, "rev-vdW-DF2": 1.493, "PBEsol": 1.497}, "force_constant_eV_per_Å2": 16.7}, {"assignment": "antisymmetric Si–H stretch of SiH₃ on O", "at": "Si119", "modes": 1, "harmonic_per_cm": {"r²SCAN+rVV10": 2215, "rev-vdW-DF2": 2150, "PBEsol": 2141}, "with_anharmonicity_per_cm": 2138, "harmonic_with_D_per_cm": 1601, "normal_intensity_km_per_mol": {"r²SCAN+rVV10": 11, "rev-vdW-DF2": 43, "PBEsol": 44}, "in_plane_intensity_km_per_mol": {"PBEsol": 55}, "bond_Å": {"r²SCAN+rVV10": 1.483, "rev-vdW-DF2": 1.493, "PBEsol": 1.499}, "force_constant_eV_per_Å2": 16.5}, {"assignment": "Si–O stretch of O on Hf and Si", "at": "O98 O117", "share_percent": 58, "mixed_with": "symmetric Hf–O stretch of O on Hf and Si (26%)", "modes": 1, "harmonic_per_cm": {"r²SCAN+rVV10": 1075, "rev-vdW-DF2": 1039, "PBEsol": 1049}, "harmonic_with_D_per_cm": 1071, "bond_Å": {"r²SCAN+rVV10": 1.622, "rev-vdW-DF2": 1.637, "PBEsol": 1.634}, "force_constant_eV_per_Å2": 25.8}, {"assignment": "Si–O stretch of O on Hf and Si", "at": "O98 O117", "share_percent": 39, "mixed_with": "umbrella of SiH₃ on O (19%); antisymmetric Hf–O stretch of O on Hf and Si (18%)", "modes": 1, "harmonic_per_cm": {"r²SCAN+rVV10": 1036, "rev-vdW-DF2": 1001, "PBEsol": 1002}, "harmonic_with_D_per_cm": 1016, "bond_Å": {"r²SCAN+rVV10": 1.621, "rev-vdW-DF2": 1.636, "PBEsol": 1.633}, "force_constant_eV_per_Å2": 25.9}, {"assignment": "bend of OH on Hf and Si", "at": "O104", "share_percent": 48, "modes": 1, "harmonic_per_cm": {"r²SCAN+rVV10": 1012, "rev-vdW-DF2": 984}, "normal_intensity_km_per_mol": {"r²SCAN+rVV10": 1.4, "rev-vdW-DF2": 8.6}}, {"assignment": "Si–O stretch of OH on Si", "at": "O97", "share_percent": 36, "mixed_with": "bend of OH on Hf and Si (21%); bend of OH on Si (19%)", "modes": 1, "harmonic_per_cm": {"r²SCAN+rVV10": 993, "rev-vdW-DF2": 967}, "bond_Å": {"r²SCAN+rVV10": 1.615, "rev-vdW-DF2": 1.629, "PBEsol": 1.621}, "force_constant_eV_per_Å2": 27.9}, {"assignment": "umbrella of SiH₃ on O", "at": "Si119", "share_percent": 66, "mixed_with": "Si–O stretch of O on Hf and Si (22%)", "modes": 1, "harmonic_per_cm": {"r²SCAN+rVV10": 978, "rev-vdW-DF2": 941, "PBEsol": 925}, "harmonic_with_D_per_cm": 735}, {"assignment": "antisymmetric deformation of SiH₃ on O", "at": "Si119", "modes": 2, "harmonic_per_cm": {"r²SCAN+rVV10": 963, "rev-vdW-DF2": 928, "PBEsol": 908}, "harmonic_with_D_per_cm": 697}, {"assignment": "Si–O stretch of OH on Si", "at": "O97", "share_percent": 42, "mixed_with": "bend of OH on Si (31%)", "modes": 1, "harmonic_per_cm": {"r²SCAN+rVV10": 924, "rev-vdW-DF2": 902, "PBEsol": 938}, "bond_Å": {"r²SCAN+rVV10": 1.615, "rev-vdW-DF2": 1.629, "PBEsol": 1.621}, "force_constant_eV_per_Å2": 27.9}, {"assignment": "Si–O stretch of OH on Hf and Si", "at": "O104", "modes": 1, "harmonic_per_cm": {"r²SCAN+rVV10": 852, "rev-vdW-DF2": 822, "PBEsol": 823}, "harmonic_with_D_per_cm": 858, "bond_Å": {"r²SCAN+rVV10": 1.669, "rev-vdW-DF2": 1.682, "PBEsol": 1.679}, "force_constant_eV_per_Å2": 19.9}, {"assignment": "torsion of OH on Si", "at": "O97", "share_percent": 46, "mixed_with": "bend of OH on Hf (17%)", "modes": 1, "harmonic_per_cm": {"r²SCAN+rVV10": 822, "rev-vdW-DF2": 802, "PBEsol": 854}, "harmonic_with_D_per_cm": 598, "normal_intensity_km_per_mol": {"r²SCAN+rVV10": 0.0, "rev-vdW-DF2": 3.9, "PBEsol": 36}}, {"assignment": "rock of SiH₃ on O", "at": "Si119", "share_percent": 78, "modes": 2, "harmonic_per_cm": {"r²SCAN+rVV10": 738, "rev-vdW-DF2": 706, "PBEsol": 695}, "range_per_cm": [735, 741], "harmonic_with_D_per_cm": 562}, {"assignment": "bend of OH on Hf", "at": "O111 O114", "share_percent": 60, "coupling_percent": 7, "modes": 2, "harmonic_per_cm": {"r²SCAN+rVV10": 639, "rev-vdW-DF2": 629, "PBEsol": 646}, "range_per_cm": [626, 642], "harmonic_with_D_per_cm": 478}, {"assignment": "Hf–O stretch of OH on Hf", "at": "O111", "coupling_percent": 7, "modes": 1, "harmonic_per_cm": {"r²SCAN+rVV10": 555, "rev-vdW-DF2": 534, "PBEsol": 530}, "harmonic_with_D_per_cm": 536, "normal_intensity_km_per_mol": {"r²SCAN+rVV10": 1.3, "rev-vdW-DF2": 1.5, "PBEsol": 0.1}, "bond_Å": {"r²SCAN+rVV10": 2.024, "rev-vdW-DF2": 2.036, "PBEsol": 2.04}, "force_constant_eV_per_Å2": 14.5}, {"assignment": "torsion of OH on Hf", "at": "O111", "share_percent": 70, "coupling_percent": 23, "modes": 1, "harmonic_per_cm": {"r²SCAN+rVV10": 423, "rev-vdW-DF2": 410, "PBEsol": 415}, "harmonic_with_D_per_cm": 316}, {"assignment": "Hf–O stretch of O on Hf and Si", "at": "O117", "share_percent": 54, "mixed_with": "Si–O stretch of O on Hf and Si (25%)", "coupling_percent": 17, "modes": 1, "harmonic_per_cm": {"r²SCAN+rVV10": 391, "rev-vdW-DF2": 381, "PBEsol": 382}, "harmonic_with_D_per_cm": 372, "bond_Å": {"r²SCAN+rVV10": 1.927, "rev-vdW-DF2": 1.933, "PBEsol": 1.927}, "force_constant_eV_per_Å2": 21.5}], "strongest_left_out_for_their_coupling": ["Hf–O stretch of OH on Hf", "bend of OH on Hf and Si", "torsion of OH on Hf", "Hf–O stretch of OH on Hf and Si", "skeletal bend at Hf on five O", "Hf–O stretch of O on Hf and Si"], "agreement": "rev-vdW-DF2's wavenumbers lie a mean 3.1% below r²SCAN+rVV10's, and it agrees on the order of 43 of 43 pairs of bands 20 to 200 cm⁻¹ apart. PBEsol's wavenumbers lie a mean 2.9% below r²SCAN+rVV10's, and it agrees on the order of 27 of 30 pairs of bands 20 to 200 cm⁻¹ apart."}, "difference_spectrum": {"about": "r²SCAN+rVV10's harmonic spectrum of the moving groups alone, after the step less before, for a field along the normal, with Gaussian lines 20 cm⁻¹ wide at half height. These are its largest peaks above 1140 cm⁻¹ that come from the bands given, each as the km/mol of one line of the same height. A band that only shifts makes a loss beside a gain, though one of the two can be too low or too weak to be listed. Gases aren't included. Nor are any groups that were held, whose intensities can change by as much or more, as an adsorbate screens or turns them.", "peaks": [{"per_cm": 3928, "mostly": "O–H stretch of OH on Hf"}, {"per_cm": 3820, "mostly": "O–H stretch of OH on Hf"}, {"per_cm": 3802, "mostly": "O–H stretch of OH on Hf"}, {"per_cm": 3703, "mostly": "O–H stretch of OH on Hf and Si"}, {"per_cm": 3686, "mostly": "O–H stretch of OH on Hf and Si"}, {"per_cm": 3403, "mostly": "O–H stretch of hydrogen-bonded OH on Si"}, {"per_cm": 3357, "mostly": "O–H stretch of hydrogen-bonded OH on Si"}, {"per_cm": 2218, "mostly": "Si–H stretch of SiH₃ on O"}], "held_groups": "By PBEsol's forces in fields of ±0.1 V/Å, and with each bond as a local mode, the held bonds' stretches' summed normal intensity goes from 256 to 278 km/mol for 5 O–H."}, "run_times": ["r²SCAN+rVV10 relaxation in VASP, after a rough warm-up in PBEsol, 2 runs (118 to 121 atoms): 1,343 to 2,145 s each on 32 vCPUs (AMD EPYC).", "r²SCAN+rVV10 force constants and dipole derivatives by finite differences in VASP, after a rough warm-up in PBEsol, 13 runs (118 to 121 atoms): 1,619 to 8,190 s each on 32 vCPUs (AMD EPYC, Intel Xeon).", "rev-vdW-DF2 relaxation in VASP, after a rough warm-up in PBEsol, 2 runs (118 to 121 atoms): 2,139 to 2,191 s each on 16 vCPUs (AMD EPYC).", "rev-vdW-DF2 force constants and dipole derivatives by finite differences in VASP, after a rough warm-up in PBEsol, 10 runs (118 to 121 atoms): 1,167 to 12,430 s each on 16 vCPUs (AMD EPYC, Intel Xeon).", "PBEsol relaxation in VASP, after a rough warm-up in PBEsol, 2 runs (118 to 121 atoms): 1,221 to 1,769 s each on 16 vCPUs (AMD EPYC).", "PBEsol force constants and dipole derivatives by finite differences in VASP, after a rough warm-up in PBEsol, 10 runs (118 to 121 atoms): 677 to 5,122 s each on 16 vCPUs (AMD EPYC).", "PBEsol Born charges by perturbation theory in VASP, after a rough warm-up in PBEsol, 2 runs (118 to 121 atoms): 6,245 to 10,538 s each on 16 vCPUs (AMD EPYC, Intel Xeon).", "PBEsol forces in two fields along the normal in VASP, after a rough warm-up in PBEsol, 2 runs (118 to 121 atoms): 374 to 444 s each on 16 vCPUs (AMD EPYC, Intel Xeon)."]}